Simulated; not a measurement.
{"material": "amorphous SiO₂/largely crystalline HfO₂ with an oxide layer of 50% Ra and 50% Zr, at 10.9×10¹⁴ cations/cm²", "family": "thinner and thicker dipole layers between amorphous silica and largely crystalline hafnia", "design": {"dopant": "Ra", "codopant": "Zr", "share": 50, "cations": 12}, "added_cations_1e14_per_cm2": {"Ra": 5.44, "Zr": 5.44}, "method": "Learned potentials made this structure. NEP89 quenched the two films, and PET-MAD relaxed them, and then, with every mass set to 25 u, melted the middle of the stack at 5000 K, held it at 3200 K for 4.5 ps, cooled it to 1400 K in 9 ps and then to 100 K, and relaxed it. r²SCAN at 500 eV (PAW, Γ point, dipole correction) then relaxed it for up to 12 steps, towards 0.12 eV/Å. Atoms tagged 0 stayed where the potentials put them, and those tagged 2 moved as one body. The undoped stacks' and crystalline oxides' values were calculated beforehand in the DFT code, with the same PAW files. A threshold shift is the vacuum step of a blank, which is the same stack with a layer of HfO₂, less this stack's. The blank's layer has as many cations as this one. What HSE06 adds to the blank is taken from a blank with eight. No cell was tested for whether bonds still join the silica to the hafnia.", "check_against_measurements": "At this dose the method failed its check. With La, Al and Y, mean shifts from the blank were 0.37 V off, where predicting no shift gives 0.29, though the three came out in the measured order. From the stack with no layer, which wasn't the check's zero, they were 0.20 V off. The measured values were interpolated or scaled from other doses, and the other elements and quantities are unchecked at this one. No measured shift was compared for Ra. No measured shift was compared for Zr.", "limits": "There is no silicon channel, gate metal or fixed charge, and the layer was put at the interface by hand. The potentials have no explicit long-range electrostatics. PET-MAD's energies favour large dipoles more than r²SCAN's do, so it probably exaggerates differences between layers. The slab's free faces can set its gap. The melt's height is fixed by an assumed volume for each oxide, which the added thickness mostly repeats.", "note": "This is one small glass. Its step scatters from glass to glass by 0.6 to 1.2 V, depending on the layer, so only the mean of many is a prediction. A state's shares are as the DFT code divides it among the atoms, and another division would give other shares.", "zero_of_the_shifts": "The blank only adds HfO₂ to HfO₂, which should shift nothing, yet its vacuum step lies 0.41 ± 0.05 V from that of the stack with no layer, for an unknown cause. So the zero of these shifts is unsure by about that much, and those from the blank were mostly more negative than the measured ones.", "threshold_shift_of_all_cells_V": {"mean": -0.946, "standard_error": 0.072, "cells": 127, "mean_from_the_stack_with_no_layer": -0.534}, "r2SCAN": {"vacuum_step_hafnia_less_silica_eV": -0.943, "slab_gap_eV": 4.242, "highest_filled_state_shares": {"O": 0.95, "Si": 0.0, "Hf": 0.05, "Zr": 0.0, "Ra": 0.0}, "lowest_empty_state_shares": {"O": 0.47, "Si": 0.01, "Hf": 0.15, "Zr": 0.3, "Ra": 0.07}, "threshold_shift_V": -0.812, "largest_force_left_eV_per_angstrom": 0.064, "dopants": {"Ra": {"effective_coordination_number": 7.25, "oxygen_bond_angstrom": 2.857, "share_of_its_oxygens_on_Si": 0.12, "share_of_its_oxygens_on_Hf": 0.79}, "Zr": {"effective_coordination_number": 5.3, "oxygen_bond_angstrom": 2.095, "share_of_its_oxygens_on_Si": 0.39, "share_of_its_oxygens_on_Hf": 0.35}}, "Si_O_Si_bridges": 44, "oxygens_on_one_Si": 8, "O_O_bonds": 0}, "structure_from_the_learned_potentials": {"cell_angstrom": [10.5, 10.5, 31.0], "elements": "O Si O Si O O O O O O Si O Si O O O O Si O Si O O O Si O O Si O O O O Si Si Si O O Si O Si O O O O O O O Si Si Si O Si O Si Si O Si O O O O Si O Si Si O O O O O O Si O O Hf O O Hf Hf Hf Hf O Hf O O Hf O Hf Hf Hf Hf O Hf O O O Hf O O Hf Hf O O O O O O O O O O O Hf Hf O O O O O Hf O Hf Hf O Hf Hf O O O Hf O O O O O O O Hf O O O O O O O O Zr Ra Zr O O O O O Zr Ra O Zr O Ra O Ra Ra O Ra O O O Zr O O O O O Zr", "tags": "011100111010010010100100011001100000111000110001110100000111101111111011211212222112122221111221122112222122121211212221211211122221121111121211111111111111111111111111111111", "positions_angstrom": [[3.092, 1.121, 7.518], [8.347, 6.512, 12.684], [5.152, 6.055, 9.911], [6.639, 9.933, 10.824], [2.183, 6.984, 5.727], [3.866, 6.94, 7.768], [2.011, 2.326, 9.435], [8.516, 5.189, 13.555], [9.811, 7.31, 12.552], [9.058, 6.115, 8.436], [1.703, 9.992, 11.1], [5.565, 9.463, 7.36], [1.804, 0.98, 8.484], [0.223, 6.366, 10.434], [3.583, 2.873, 5.704], [0.832, 9.074, 6.366], [9.429, 1.004, 9.47], [8.568, 6.41, 6.926], [1.958, 10.222, 9.508], [7.041, 9.083, 7.922], [3.903, 4.361, 8.001], [7.489, 6.084, 11.313], [1.005, 6.893, 8.039], [4.42, 4.039, 6.487], [9.868, 6.897, 6.037], [5.689, 9.201, 11.901], [6.774, 2.41, 11.119], [9.535, 0.22, 5.358], [8.294, 2.97, 7.987], [0.167, 10.394, 11.404], [2.668, 0.299, 12.093], [8.001, 0.454, 5.89], [0.483, 0.132, 6.092], [3.167, 1.306, 5.913], [6.786, 10.088, 5.152], [8.024, 4.979, 6.303], [0.736, 7.118, 11.756], [5.279, 5.743, 12.543], [4.684, 4.983, 13.94], [7.524, 7.674, 7.168], [7.779, 2.079, 5.712], [0.487, 0.898, 7.539], [6.788, 8.997, 9.496], [3.253, 4.255, 13.557], [7.997, 10.326, 7.419], [5.934, 3.531, 6.694], [3.774, 6.914, 6.123], [9.169, 2.632, 9.326], [1.532, 3.783, 10.0], [1.674, 8.385, 11.424], [7.532, 3.424, 6.635], [4.481, 6.352, 14.759], [3.947, 5.738, 8.874], [5.308, 9.598, 5.763], [4.627, 8.132, 5.412], [0.841, 7.464, 6.515], [4.285, 0.281, 5.346], [8.225, 2.893, 10.617], [6.244, 1.001, 10.461], [9.784, 8.671, 9.46], [9.494, 10.115, 10.323], [4.343, 5.45, 5.659], [10.23, 7.08, 9.082], [6.032, 5.364, 11.098], [10.456, 3.65, 9.446], [0.764, 4.533, 14.292], [1.421, 3.76, 11.661], [2.555, 5.114, 9.761], [8.202, 9.962, 11.293], [1.712, 0.873, 5.281], [1.731, 4.606, 12.997], [4.785, 0.962, 14.686], [3.838, 3.123, 23.841], [2.763, 10.034, 18.147], [7.345, 6.207, 19.72], [9.038, 8.369, 25.796], [1.368, 8.792, 20.628], [10.335, 3.118, 25.424], [2.424, 8.371, 24.323], [5.087, 3.119, 25.425], [6.559, 10.119, 24.033], [7.798, 2.892, 21.172], [4.815, 10.235, 18.303], [9.087, 6.618, 23.838], [8.903, 9.888, 21.601], [9.038, 1.371, 25.795], [10.335, 6.618, 25.423], [10.336, 10.118, 25.424], [7.672, 1.369, 24.32], [9.709, 3.579, 18.369], [1.423, 8.619, 18.546], [4.095, 3.557, 21.62], [2.698, 5.567, 17.197], [9.087, 10.117, 23.838], [3.789, 8.372, 25.799], [2.023, 5.284, 18.966], [7.91, 10.232, 19.874], [3.789, 4.875, 25.8], [2.423, 4.872, 24.324], [3.581, 6.605, 21.708], [6.321, 1.561, 16.747], [0.979, 4.869, 25.846], [3.789, 1.372, 25.798], [9.039, 4.87, 25.796], [1.31, 6.621, 24.035], [2.054, 6.8, 20.329], [9.089, 3.119, 23.837], [6.232, 8.368, 25.844], [8.043, 0.357, 14.667], [6.56, 3.118, 24.035], [3.733, 4.603, 19.871], [5.086, 10.118, 25.425], [5.374, 10.253, 16.369], [2.553, 8.338, 22.226], [6.231, 1.368, 25.846], [7.794, 4.743, 22.087], [1.31, 3.119, 24.036], [1.31, 10.121, 24.035], [7.673, 4.869, 24.32], [7.878, 1.175, 22.173], [2.422, 1.37, 24.324], [6.72, 6.552, 21.506], [7.684, 2.77, 19.097], [7.672, 8.369, 24.32], [1.297, 1.659, 20.164], [2.526, 4.892, 22.257], [5.759, 2.609, 21.041], [3.838, 10.12, 23.84], [5.086, 6.618, 25.424], [6.559, 6.618, 24.033], [3.838, 6.622, 23.84], [10.43, 5.438, 18.929], [7.578, 8.358, 22.173], [0.981, 8.369, 25.848], [1.367, 3.396, 19.044], [9.834, 2.8, 20.454], [7.63, 0.838, 18.216], [5.186, 5.278, 21.998], [0.11, 3.428, 16.553], [0.981, 1.368, 25.848], [8.423, 4.67, 17.176], [6.231, 4.868, 25.846], [2.667, 10.328, 20.194], [2.643, 2.113, 21.539], [10.001, 8.18, 21.019], [9.87, 1.094, 15.523], [2.607, 3.027, 16.283], [6.76, 2.1, 14.605], [5.098, 7.629, 20.912], [5.972, 8.791, 15.108], [9.998, 9.583, 15.712], [7.377, 9.582, 17.054], [1.741, 6.212, 12.653], [5.264, 7.942, 13.449], [5.932, 4.795, 18.031], [7.458, 7.642, 13.467], [9.364, 4.726, 15.343], [0.205, 0.12, 20.977], [9.102, 7.665, 18.379], [1.737, 1.149, 18.176], [5.092, 10.293, 21.328], [10.396, 5.451, 21.731], [3.447, 8.742, 13.759], [1.805, 7.369, 15.468], [5.885, 3.773, 10.869], [3.289, 9.854, 16.166], [8.608, 2.815, 14.987], [3.026, 0.169, 14.048], [5.592, 3.897, 14.709], [9.123, 6.953, 15.698], [6.754, 2.151, 12.693], [9.376, 1.335, 17.527], [1.333, 1.077, 14.796], [8.202, 8.772, 15.186]]}, "structure_after_r2SCAN": {"cell_angstrom": [10.5, 10.5, 31.0], "elements": "O Si O Si O O O O O O Si O Si O O O O Si O Si O O O Si O O Si O O O O Si Si Si O O Si O Si O O O O O O O Si Si Si O Si O Si Si O Si O O O O Si O Si Si O O O O O O Si O O Hf O O Hf Hf Hf Hf O Hf O O Hf O Hf Hf Hf Hf O Hf O O O Hf O O Hf Hf O O O O O O O O O O O Hf Hf O O O O O Hf O Hf Hf O Hf Hf O O O Hf O O O O O O O Hf O O O O O O O O Zr Ra Zr O O O O O Zr Ra O Zr O Ra O Ra Ra O Ra O O O Zr O O O O O Zr", "tags": "011100111010010010100100011001100000111000110001110100000111101111111011211212222112122221111221122112222122121211212221211211122221121111121211111111111111111111111111111111", "positions_angstrom": [[3.092, 1.121, 7.518], [8.367, 6.443, 12.634], [5.154, 6.051, 9.903], [6.652, 9.904, 10.821], [2.183, 6.984, 5.727], [3.866, 6.94, 7.768], [2.009, 2.317, 9.43], [8.559, 5.108, 13.481], [9.818, 7.27, 12.495], [9.058, 6.115, 8.436], [1.723, 9.951, 11.064], [5.565, 9.463, 7.36], [1.804, 0.98, 8.484], [0.241, 6.316, 10.406], [3.583, 2.873, 5.704], [0.832, 9.074, 6.366], [9.445, 0.984, 9.453], [8.568, 6.41, 6.926], [1.96, 10.199, 9.468], [7.041, 9.083, 7.922], [3.903, 4.361, 8.001], [7.52, 6.022, 11.246], [1.005, 6.893, 8.039], [4.42, 4.039, 6.487], [9.868, 6.897, 6.037], [5.7, 9.174, 11.884], [6.763, 2.38, 11.068], [9.535, 0.22, 5.358], [8.294, 2.97, 7.987], [0.194, 10.374, 11.382], [2.714, 0.243, 12.03], [8.001, 0.454, 5.89], [0.483, 0.132, 6.092], [3.167, 1.306, 5.913], [6.786, 10.088, 5.152], [8.024, 4.979, 6.303], [0.753, 7.074, 11.729], [5.344, 5.59, 12.51], [4.704, 4.896, 13.914], [7.524, 7.674, 7.168], [7.779, 2.079, 5.712], [0.487, 0.898, 7.539], [6.811, 8.968, 9.489], [3.286, 4.168, 13.49], [7.997, 10.326, 7.419], [5.934, 3.531, 6.694], [3.774, 6.914, 6.123], [9.173, 2.612, 9.329], [1.527, 3.778, 9.993], [1.669, 8.343, 11.355], [7.532, 3.424, 6.635], [4.456, 6.293, 14.664], [3.947, 5.738, 8.874], [5.308, 9.598, 5.763], [4.627, 8.132, 5.412], [0.841, 7.464, 6.515], [4.285, 0.281, 5.346], [8.25, 2.837, 10.637], [6.264, 0.962, 10.41], [9.79, 8.656, 9.449], [9.508, 10.102, 10.319], [4.343, 5.45, 5.659], [10.231, 7.069, 9.087], [6.065, 5.304, 11.042], [10.456, 3.635, 9.424], [0.829, 4.49, 14.276], [1.416, 3.737, 11.642], [2.555, 5.107, 9.745], [8.217, 9.955, 11.284], [1.712, 0.873, 5.281], [1.771, 4.578, 12.975], [4.823, 0.886, 14.647], [3.918, 2.906, 23.769], [2.846, 9.831, 18.078], [7.313, 5.936, 19.665], [9.118, 8.152, 25.724], [1.43, 8.571, 20.518], [10.415, 2.901, 25.352], [2.504, 8.153, 24.251], [5.167, 2.902, 25.354], [6.639, 9.902, 23.962], [7.894, 2.688, 21.11], [4.905, 10.038, 18.226], [9.168, 6.4, 23.766], [8.979, 9.67, 21.51], [9.118, 1.154, 25.724], [10.415, 6.401, 25.352], [10.416, 9.9, 25.353], [7.752, 1.151, 24.248], [9.786, 3.388, 18.274], [1.489, 8.409, 18.428], [4.185, 3.35, 21.524], [2.714, 5.395, 17.133], [9.167, 9.9, 23.766], [3.869, 8.154, 25.727], [2.09, 5.066, 18.895], [7.987, 10.046, 19.802], [3.869, 4.658, 25.728], [2.503, 4.654, 24.252], [3.635, 6.402, 21.638], [6.377, 1.454, 16.728], [1.059, 4.652, 25.774], [3.869, 1.155, 25.726], [9.119, 4.653, 25.725], [1.39, 6.403, 23.963], [2.146, 6.601, 20.232], [9.169, 2.902, 23.766], [6.312, 8.151, 25.772], [7.972, 0.295, 14.635], [6.64, 2.901, 23.963], [3.809, 4.378, 19.793], [5.166, 9.901, 25.353], [5.434, 10.142, 16.298], [2.583, 8.117, 22.158], [6.311, 1.151, 25.775], [7.87, 4.524, 22.034], [1.39, 2.902, 23.965], [1.39, 9.904, 23.964], [7.753, 4.651, 24.248], [7.956, 0.973, 22.107], [2.502, 1.153, 24.252], [6.762, 6.335, 21.441], [7.796, 2.585, 19.025], [7.752, 8.152, 24.249], [1.378, 1.442, 20.062], [2.601, 4.674, 22.187], [5.86, 2.418, 20.942], [3.918, 9.903, 23.768], [5.166, 6.401, 25.352], [6.639, 6.401, 23.961], [3.918, 6.404, 23.768], [10.506, 5.216, 18.875], [7.641, 8.156, 22.101], [1.061, 8.152, 25.776], [1.436, 3.171, 18.911], [9.925, 2.592, 20.384], [7.71, 0.651, 18.149], [5.242, 5.063, 21.956], [0.105, 3.155, 16.414], [1.061, 1.151, 25.776], [8.529, 4.547, 17.108], [6.311, 4.65, 25.774], [2.733, 10.097, 20.105], [2.743, 1.9, 21.415], [10.057, 7.972, 20.91], [9.916, 1.08, 15.414], [2.662, 2.879, 16.19], [6.769, 2.012, 14.56], [5.154, 7.434, 20.896], [5.99, 8.663, 15.063], [10.051, 9.536, 15.464], [7.464, 9.433, 16.972], [1.77, 6.179, 12.617], [5.257, 7.856, 13.421], [5.985, 4.4, 17.956], [7.468, 7.56, 13.408], [9.424, 4.638, 15.266], [0.279, -0.087, 20.897], [9.049, 7.384, 18.338], [1.826, 0.936, 18.076], [5.208, 10.089, 21.257], [10.474, 5.241, 21.675], [3.446, 8.661, 13.672], [1.786, 7.298, 15.464], [5.914, 3.736, 10.687], [3.352, 9.76, 16.084], [8.618, 2.754, 14.851], [3.07, 0.084, 13.994], [5.571, 3.836, 14.764], [9.217, 6.856, 15.596], [6.646, 2.182, 12.642], [9.438, 1.126, 17.434], [1.368, 1.0, 14.684], [8.276, 8.687, 15.111]]}, "run_times": ["melt and quench of 2 cells with the learned potential PET-MAD, 64 runs (174 atoms): 2,303 to 6,166 s each on 4 vCPUs (AMD EPYC, Intel Xeon).", "r²SCAN relaxation, 127 runs (174 atoms): 258 to 2,136 s each on 16 vCPUs (AMD EPYC, Intel Xeon).", "HSE06 single point, 4 runs (174 atoms): 678 to 1,135 s each on 16 vCPUs (AMD EPYC)."]}